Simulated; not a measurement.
{"material": "PdCoO₂ on 4H-SiC(0001)", "family": "contacts to silicon carbide", "design": {"semiconductor": "4H-SiC", "face": "(0001)", "contact": "PdCoO2"}, "name": "PdCoO₂ on 4H-SiC(0001)", "semiconductor": "4H-SiC", "semiconductor_face": "(0001)", "contact": "PdCoO2", "contact_structure": "delafossite", "contact_space_group": "R-3m", "spin": "none, so any magnetic order is left out", "terminating_element": null, "segregated_element": null, "method": "Periodic cells of alternating semiconductor and contact, each with two interfaces and its own orientation of the contact, which takes the strain. The learned potential PET-MAD chose each cell's endings and arrangement. Our DFT code then relaxed all but the semiconductor's middle in r²SCAN (PAW, 480 eV). A barrier joins r²SCAN's Fermi level to the bulk's HSE06 band edges through the electrostatic potential in that middle, with spin–orbit coupling in the valence edge. It is the named face's, and the interface energy is the mean of that face's and the opposite one's. The interface energy is against the bulk semiconductor and the strained contact, whose strain energy is the learned potential's, at the chemical potentials given, which are in the middle of any range that is left free, and against the pure element for any added atoms. That with no reservoir has each cell at the potentials that favour it least, of those that the two crystals allow. A relaxation has settled once its forces are under 0.12 eV/Å and the next step promises under 0.03 eV, or once they are under 0.35 eV/Å and two steps have gained under 0.03 eV.", "check_against_measurements": {"summary": "This method failed its comparison with measurements on such contacts. Against 8 published barriers of cleanly laid or reacted contacts on bare 6H-SiC, it was 0.39 eV off (root mean square), and 0.18 eV too high on average. Seven more, on oxygen-covered 3C-SiC, were 0.71 eV too low. Over all 15, the difference between two contacts was 0.51 eV off, which is worse than the 0.41 eV of predicting none, and had the right sign in only 12 of 23 pairs that differ by 0.2 eV or more. Most compounds, and interface energies, are unchecked. The calculated gaps are 0.11 to 0.14 eV under the measured ones in Hara's thesis (Kyoto University). So these values are this method's, and aren't known to be a real contact's.", "properties": {}}, "notes": ["on this polar face the barrier is rough, as the potential's slope in the semiconductor's middle is followed in a straight line to the face", "every interface is clean and at 0 K; the search lets the outer 3 to 4 Å of each crystal mix, which for a reactive metal can take up most or all of the contact, as that may be only 11 Å thick", "the search is short and can miss the lowest arrangement, and the barriers have no image lowering or band bending", "the k-mesh is shifted to leave out the zone's centre, so states at a band's very edge aren't sampled; a negative barrier means that the Fermi level lies in the band, and its size is rough", "VASP supplied the band edges' small steps from the k-mesh to the true extrema, and the spin–orbit shift", "the search could add or remove outer atoms, so the element that meets the contact needn't be the one that usually ends this face"], "caution": "Some of these results are doubtful; see the notes after them.", "electron_barrier_eV": 0.59, "hole_barrier_eV": 2.55, "hse06_band_gap_eV": 3.14, "interface_energy_J_per_m2": -2.87, "interface_energy_with_no_reservoir_J_per_m2": -0.52, "values_are": "means over the cells", "cells_without_a_result": 0, "barrier_standard_error_eV": 0.27, "barrier_standard_error_is": "from the 0.27 eV by which such a contact's cells usually scatter", "chemical_potentials_against_the_elements_eV": {"Si": -0.36, "C": -0.36, "Pd": -1.44, "Co": -1.44, "O": -0.72}, "cells": [{"contact_face": "(0001)", "contact_strains_percent": [-4.0, -4.0], "area_angstrom2": 57.4, "formula": "C62Co18O46Pd18Si69", "electron_barrier_eV": 0.59, "hole_barrier_eV": 2.55, "interface_energy_J_per_m2": -2.87, "rough_electron_barrier_at_the_opposite_face_eV": -0.01, "k_mesh": [4, 4, 1], "largest_force_eV_per_angstrom": 0.099, "relaxation_settled": true, "thickest_mixed_layer_angstrom": 1.4, "contact_atoms": 82, "contact_atoms_over_3.6_angstrom_from_the_semiconductors": 46, "structure_from_the_learned_potential": {"lattice_angstrom": [[-1.538, 7.991, 0.0], [-6.152, -5.327, 0.0], [1.577, -2.708, 37.504]], "species": ["Pd", "Pd", "Pd", "Pd", "Pd", "Pd", "Pd", "Pd", "Pd", "O", "O", "O", "O", "O", "O", "O", "O", "Si", "O", "Si", "Si", "Si", "Si", "Si", "O", "C", "C", "C", "C", "C", "C", "C", "Si", "Si", "Si", "Si", "Si", "Si", "Si", "C", "C", "C", "C", "C", "C", "C", "Si", "Si", "Si", "Si", "Si", "Si", "Si", "C", "C", "C", "C", "C", "C", "C", "Si", "Si", "Si", "Si", "Si", "Si", "Si", "C", "C", "C", "C", "C", "C", "C", "Si", "Si", "Si", "Si", "Si", "Si", "Si", "C", "C", "C", "C", "C", "C", "C", "Si", "Si", "Si", "Si", "Si", "Si", "Si", "C", "C", "C", "C", "C", "C", "C", "Si", "Si", "Si", "Si", "Si", "Si", "Si", "C", "C", "C", "C", "C", "C", "C", "Si", "Si", "Si", "Si", "Si", "Si", "Si", "C", "C", "C", "C", "C", "C", "C", "Si", "Si", "Si", "Si", "Si", "Si", "Si", "O", "C", "C", "C", "C", "C", "C", "Si", "Si", "Si", "Si", "Si", "Si", "Si", "O", "O", "O", "O", "O", "O", "O", "O", "Co", "Co", "Co", "Co", "Co", "Co", "Co", "Co", "Co", "O", "O", "O", "O", "O", "O", "O", "O", "O", "Pd", "Pd", "Pd", "Pd", "Pd", "Pd", "Pd", "Pd", "Pd", "O", "O", "O", "O", "O", "O", "O", "O", "O", "Co", "Co", "Co", "Co", "Co", "Co", "Co", "Co", "Co", "O", "O", "O", "O", "O", "O", "O", "O", "O"], "cartesian_positions_angstrom": [[-5.602, 4.368, -15.163], [-1.07, 5.391, -15.172], [-5.104, 1.722, -15.168], [-6.618, -2.717, -15.154], [-2.101, -1.749, -15.145], [-2.546, 0.914, -15.143], [-4.649, -0.921, -15.118], [-3.054, 3.552, -15.161], [-7.685, 2.64, -15.157], [-1.288, 6.213, -13.08], [-6.337, -3.149, -12.961], [-5.094, 1.481, -12.916], [-5.532, 4.162, -12.906], [-2.434, 1.172, -12.903], [-2.231, -1.62, -12.874], [-4.851, -1.031, -12.85], [-3.203, 3.52, -12.735], [-6.054, 0.128, -12.382], [-1.172, 4.202, -12.374], [-2.552, 5.283, -12.345], [-4.924, -2.616, -12.303], [-1.663, 2.594, -12.298], [-4.698, 2.897, -12.249], [-2.147, -0.174, -12.018], [-0.544, -0.004, -11.641], [-6.09, 0.064, -10.463], [-4.659, -2.649, -10.463], [-2.981, 5.329, -10.457], [-4.631, 2.705, -10.432], [-1.57, 2.602, -10.412], [-3.0, -0.063, -10.379], [-0.08, -0.003, -10.253], [-4.593, 4.483, -9.817], [-4.592, -0.871, -9.809], [-6.16, 1.794, -9.777], [-1.479, 4.422, -9.78], [-3.083, 1.745, -9.766], [-6.178, -3.544, -9.714], [-1.526, -0.954, -9.586], [-4.61, 4.455, -7.926], [-4.612, -0.888, -7.912], [-1.519, 4.435, -7.901], [-6.16, 1.785, -7.898], [-3.087, 1.769, -7.893], [-6.155, -3.546, -7.858], [-1.547, -0.919, -7.772], [-3.073, 3.555, -7.266], [-4.622, 0.886, -7.252], [-6.145, 3.556, -7.251], [-6.143, -1.771, -7.239], [-1.544, 0.889, -7.218], [-1.522, 6.2, -7.216], [-3.098, -1.786, -7.216], [-1.54, 0.892, -5.341], [-3.076, 3.555, -5.37], [-6.149, -1.773, -5.353], [-1.529, 6.21, -5.339], [-3.088, -1.782, -5.339], [-4.614, 0.886, -5.362], [-6.147, 3.551, -5.361], [-6.148, -3.551, -4.722], [-1.537, 4.436, -4.72], [-4.618, -0.886, -4.716], [-6.147, 1.776, -4.72], [-1.539, -0.891, -4.72], [-3.079, 1.779, -4.724], [-4.614, 4.436, -4.72], [-6.152, -3.552, -2.836], [-1.538, 4.44, -2.836], [-4.614, -0.888, -2.836], [-6.152, 1.776, -2.836], [-1.538, -0.888, -2.836], [-3.076, 1.776, -2.836], [-4.614, 4.44, -2.836], [-4.614, -2.664, -2.205], [-6.152, 0.0, -2.205], [-3.076, 0.0, -2.205], [-4.614, 2.664, -2.205], [0.0, 0.0, -2.205], [-1.538, 2.664, -2.205], [-3.076, 5.327, -2.205], [-4.614, -2.664, -0.312], [-6.152, 0.0, -0.312], [-3.076, 0.0, -0.312], [-4.614, 2.664, -0.312], [0.0, 0.0, -0.312], [-1.538, 2.664, -0.312], [-3.076, 5.327, -0.312], [-6.152, -3.552, 0.312], [-1.538, 4.44, 0.312], [-4.614, -0.888, 0.312], [-6.152, 1.776, 0.312], [-1.538, -0.888, 0.312], [-3.076, 1.776, 0.312], [-4.614, 4.44, 0.312], [-6.152, -3.552, 2.199], [-1.538, 4.44, 2.199], [-4.614, -0.888, 2.199], [-6.152, 1.776, 2.199], [-1.538, -0.888, 2.199], [-3.076, 1.776, 2.199], [-4.614, 4.44, 2.199], [-1.538, 0.888, 2.83], [-3.076, 3.552, 2.83], [-6.152, -1.776, 2.83], [-1.538, 6.215, 2.83], [-3.076, -1.776, 2.83], [-4.614, 0.888, 2.83], [-6.152, 3.552, 2.83], [-1.52, 0.873, 4.72], [-3.078, 3.561, 4.731], [-6.161, -1.773, 4.74], [-1.536, 6.22, 4.736], [-3.082, -1.772, 4.741], [-4.613, 0.889, 4.723], [-6.144, 3.559, 4.732], [-6.144, -3.553, 5.344], [-1.548, 4.452, 5.36], [-4.625, -0.883, 5.352], [-6.149, 1.785, 5.337], [-1.539, -0.901, 5.36], [-3.054, 1.767, 5.293], [-4.615, 4.45, 5.361], [-3.03, 1.758, 7.149], [-6.141, 1.805, 7.245], [-6.143, -3.558, 7.244], [-4.638, -0.873, 7.258], [-1.56, 4.467, 7.28], [-1.548, -0.92, 7.281], [-4.63, 4.44, 7.296], [-4.542, 2.633, 7.754], [-1.522, 2.671, 7.814], [-3.082, 0.008, 7.833], [-1.553, 7.983, 7.87], [-6.174, 0.053, 7.874], [-4.64, -2.643, 7.905], [-3.116, 5.304, 7.962], [-4.224, 2.494, 9.372], [-1.515, 2.704, 9.697], [-3.116, 0.055, 9.74], [-0.132, 0.002, 9.765], [-6.215, 0.163, 9.772], [-4.737, -2.544, 9.827], [-3.187, 5.254, 10.027], [-3.0, 1.839, 10.288], [-6.23, -3.56, 10.367], [-4.695, -0.674, 10.384], [-1.677, -0.872, 10.414], [-1.486, 4.418, 10.424], [-6.462, 1.825, 10.653], [-4.92, 4.628, 10.765], [-5.458, 3.078, 11.166], [-2.886, 2.082, 11.945], [-4.635, -0.126, 11.986], [-0.935, 4.081, 11.972], [-6.251, -3.908, 11.999], [-1.905, -0.706, 12.081], [-6.979, 1.311, 12.167], [-3.784, -2.642, 12.237], [-1.557, 0.904, 13.142], [-6.119, -0.074, 13.238], [-3.49, -1.016, 13.233], [-5.579, -2.705, 13.277], [-6.497, 2.692, 13.443], [-2.208, 3.624, 13.287], [-2.479, 6.131, 13.337], [-4.193, 1.794, 13.392], [-4.466, 4.271, 13.551], [-1.016, 2.354, 14.147], [-3.041, 0.496, 14.155], [-0.504, -0.22, 14.166], [-5.054, -1.25, 14.23], [-5.627, 1.376, 14.35], [-4.585, -3.83, 14.37], [-1.481, 4.993, 14.294], [-2.443, -2.088, 14.309], [-3.513, 3.099, 14.447], [-1.491, 4.979, 16.329], [-3.536, 3.17, 16.421], [-0.984, 2.319, 16.248], [-5.608, 1.415, 16.362], [-3.027, 0.52, 16.259], [-0.481, -0.312, 16.26], [-5.072, -1.24, 16.294], [-2.492, -2.116, 16.341], [-4.572, -3.884, 16.372], [-1.499, 4.976, 18.325], [-3.551, 3.207, 18.376], [-0.981, 2.313, 18.283], [-5.594, 1.436, 18.339], [-3.029, 0.538, 18.288], [-0.466, -0.354, 18.287], [-5.077, -1.244, 18.306], [-2.518, -2.136, 18.333], [-4.557, -3.906, 18.348], [-7.137, 1.132, 19.326], [-3.03, 4.684, 19.356], [-6.618, -1.539, 19.315], [-5.085, 2.907, 19.366], [-2.512, 2.012, 19.322], [-6.111, -4.202, 19.31], [-4.565, 0.24, 19.316], [-2.003, -0.645, 19.311], [-4.055, -2.423, 19.34], [-6.638, 2.615, 20.332], [-2.52, 6.17, 20.331], [-6.105, -0.053, 20.293], [-4.568, 4.392, 20.36], [-1.999, 3.491, 20.331], [-5.599, -2.734, 20.316], [-4.047, 1.711, 20.328], [-1.486, 0.83, 20.295], [-3.536, -0.934, 20.317]]}, "structure_relaxed_in_r2scan": {"lattice_angstrom": [[-1.538, 7.991, 0.0], [-6.152, -5.327, 0.0], [1.591, -2.696, 37.61]], "species": ["Pd", "Pd", "Pd", "Pd", "Pd", "Pd", "Pd", "Pd", "Pd", "O", "O", "O", "O", "O", "O", "O", "O", "Si", "O", "Si", "Si", "Si", "Si", "Si", "O", "C", "C", "C", "C", "C", "C", "C", "Si", "Si", "Si", "Si", "Si", "Si", "Si", "C", "C", "C", "C", "C", "C", "C", "Si", "Si", "Si", "Si", "Si", "Si", "Si", "C", "C", "C", "C", "C", "C", "C", "Si", "Si", "Si", "Si", "Si", "Si", "Si", "C", "C", "C", "C", "C", "C", "C", "Si", "Si", "Si", "Si", "Si", "Si", "Si", "C", "C", "C", "C", "C", "C", "C", "Si", "Si", "Si", "Si", "Si", "Si", "Si", "C", "C", "C", "C", "C", "C", "C", "Si", "Si", "Si", "Si", "Si", "Si", "Si", "C", "C", "C", "C", "C", "C", "C", "Si", "Si", "Si", "Si", "Si", "Si", "Si", "C", "C", "C", "C", "C", "C", "C", "Si", "Si", "Si", "Si", "Si", "Si", "Si", "O", "C", "C", "C", "C", "C", "C", "Si", "Si", "Si", "Si", "Si", "Si", "Si", "O", "O", "O", "O", "O", "O", "O", "O", "Co", "Co", "Co", "Co", "Co", "Co", "Co", "Co", "Co", "O", "O", "O", "O", "O", "O", "O", "O", "O", "Pd", "Pd", "Pd", "Pd", "Pd", "Pd", "Pd", "Pd", "Pd", "O", "O", "O", "O", "O", "O", "O", "O", "O", "Co", "Co", "Co", "Co", "Co", "Co", "Co", "Co", "Co", "O", "O", "O", "O", "O", "O", "O", "O", "O"], "cartesian_positions_angstrom": [[-5.586, 4.374, -15.192], [-1.078, 5.403, -15.179], [-5.103, 1.732, -15.195], [-6.605, -2.714, -15.173], [-2.103, -1.74, -15.173], [-2.54, 0.913, -15.183], [-4.652, -0.91, -15.15], [-3.032, 3.556, -15.174], [-7.674, 2.656, -15.16], [-1.286, 6.223, -13.049], [-6.318, -3.149, -12.937], [-5.099, 1.474, -12.909], [-5.506, 4.163, -12.889], [-2.43, 1.186, -12.895], [-2.238, -1.617, -12.867], [-4.84, -1.031, -12.831], [-3.193, 3.513, -12.696], [-6.046, 0.121, -12.4], [-1.171, 4.206, -12.366], [-2.559, 5.284, -12.367], [-4.902, -2.616, -12.314], [-1.645, 2.595, -12.303], [-4.69, 2.885, -12.26], [-2.156, -0.169, -12.037], [-0.547, 0.001, -11.62], [-6.086, 0.057, -10.457], [-4.657, -2.656, -10.454], [-2.987, 5.323, -10.452], [-4.629, 2.693, -10.426], [-1.567, 2.603, -10.4], [-2.995, -0.068, -10.38], [-0.08, -0.004, -10.242], [-4.593, 4.475, -9.83], [-4.589, -0.877, -9.827], [-6.154, 1.784, -9.785], [-1.479, 4.421, -9.802], [-3.08, 1.739, -9.781], [-6.178, -3.54, -9.725], [-1.526, -0.962, -9.602], [-4.612, 4.455, -7.921], [-4.612, -0.888, -7.91], [-1.519, 4.438, -7.898], [-6.161, 1.784, -7.888], [-3.086, 1.767, -7.892], [-6.151, -3.543, -7.854], [-1.55, -0.917, -7.776], [-3.073, 3.555, -7.274], [-4.62, 0.884, -7.256], [-6.145, 3.556, -7.254], [-6.144, -1.768, -7.244], [-1.542, 0.89, -7.228], [-1.527, 6.202, -7.222], [-3.1, -1.785, -7.221], [-1.538, 0.892, -5.343], [-3.077, 3.554, -5.37], [-6.15, -1.771, -5.353], [-1.529, 6.21, -5.339], [-3.087, -1.783, -5.338], [-4.614, 0.886, -5.359], [-6.146, 3.551, -5.357], [-6.147, -3.549, -4.725], [-1.537, 4.435, -4.723], [-4.616, -0.888, -4.719], [-6.147, 1.775, -4.722], [-1.539, -0.891, -4.724], [-3.077, 1.778, -4.727], [-4.613, 4.436, -4.722], [-6.152, -3.552, -2.836], [-1.538, 4.44, -2.836], [-4.614, -0.888, -2.836], [-6.152, 1.776, -2.836], [-1.538, -0.888, -2.836], [-3.076, 1.776, -2.836], [-4.614, 4.44, -2.836], [-4.614, -2.664, -2.205], [-6.152, 0.0, -2.205], [-3.076, 0.0, -2.205], [-4.614, 2.664, -2.205], [0.0, 0.0, -2.205], [-1.538, 2.664, -2.205], [-3.076, 5.327, -2.205], [-4.614, -2.664, -0.312], [-6.152, 0.0, -0.312], [-3.076, 0.0, -0.312], [-4.614, 2.664, -0.312], [0.0, 0.0, -0.312], [-1.538, 2.664, -0.312], [-3.076, 5.327, -0.312], [-6.152, -3.552, 0.312], [-1.538, 4.44, 0.312], [-4.614, -0.888, 0.312], [-6.152, 1.776, 0.312], [-1.538, -0.888, 0.312], [-3.076, 1.776, 0.312], [-4.614, 4.44, 0.312], [-6.152, -3.552, 2.199], [-1.538, 4.44, 2.199], [-4.614, -0.888, 2.199], [-6.152, 1.776, 2.199], [-1.538, -0.888, 2.199], [-3.076, 1.776, 2.199], [-4.614, 4.44, 2.199], [-1.538, 0.888, 2.83], [-3.076, 3.552, 2.83], [-6.152, -1.776, 2.83], [-1.538, 6.215, 2.83], [-3.076, -1.776, 2.83], [-4.614, 0.888, 2.83], [-6.152, 3.552, 2.83], [-1.521, 0.872, 4.708], [-3.078, 3.558, 4.72], [-6.16, -1.776, 4.728], [-1.537, 6.217, 4.724], [-3.083, -1.776, 4.729], [-4.616, 0.888, 4.711], [-6.146, 3.556, 4.72], [-6.145, -3.555, 5.35], [-1.548, 4.449, 5.364], [-4.626, -0.884, 5.357], [-6.151, 1.784, 5.343], [-1.541, -0.903, 5.362], [-3.056, 1.764, 5.297], [-4.616, 4.446, 5.364], [-3.037, 1.756, 7.136], [-6.148, 1.803, 7.232], [-6.149, -3.559, 7.231], [-4.638, -0.874, 7.244], [-1.562, 4.46, 7.263], [-1.552, -0.919, 7.261], [-4.635, 4.434, 7.28], [-4.549, 2.629, 7.757], [-1.53, 2.667, 7.825], [-3.085, 0.008, 7.846], [-1.56, 7.984, 7.88], [-6.176, 0.05, 7.884], [-4.645, -2.644, 7.914], [-3.119, 5.299, 7.974], [-4.214, 2.481, 9.349], [-1.524, 2.696, 9.684], [-3.123, 0.047, 9.73], [-0.147, 0.004, 9.75], [-6.228, 0.162, 9.761], [-4.742, -2.54, 9.811], [-3.199, 5.256, 10.004], [-3.003, 1.827, 10.295], [-6.235, -3.554, 10.379], [-4.708, -0.673, 10.4], [-1.681, -0.876, 10.429], [-1.505, 4.414, 10.432], [-6.482, 1.827, 10.658], [-4.932, 4.638, 10.772], [-5.475, 3.086, 11.114], [-2.909, 2.077, 11.925], [-4.631, -0.116, 11.984], [-0.947, 4.062, 11.95], [-6.239, -3.91, 11.998], [-1.892, -0.722, 12.08], [-6.984, 1.318, 12.162], [-3.783, -2.648, 12.239], [-1.544, 0.891, 13.173], [-6.109, -0.079, 13.253], [-3.486, -1.016, 13.254], [-5.565, -2.721, 13.292], [-6.482, 2.696, 13.46], [-2.188, 3.602, 13.312], [-2.483, 6.115, 13.339], [-4.175, 1.814, 13.4], [-4.458, 4.279, 13.566], [-1.005, 2.348, 14.174], [-3.031, 0.496, 14.18], [-0.492, -0.239, 14.196], [-5.055, -1.256, 14.244], [-5.603, 1.39, 14.366], [-4.557, -3.855, 14.415], [-1.481, 4.981, 14.3], [-2.44, -2.082, 14.331], [-3.5, 3.122, 14.463], [-1.483, 4.983, 16.348], [-3.521, 3.173, 16.438], [-0.971, 2.321, 16.286], [-5.592, 1.426, 16.377], [-3.015, 0.522, 16.289], [-0.469, -0.317, 16.287], [-5.066, -1.237, 16.314], [-2.487, -2.118, 16.366], [-4.552, -3.891, 16.403], [-1.488, 4.985, 18.365], [-3.539, 3.215, 18.412], [-0.969, 2.318, 18.334], [-5.582, 1.443, 18.381], [-3.016, 0.546, 18.335], [-0.456, -0.344, 18.338], [-5.068, -1.236, 18.352], [-2.512, -2.13, 18.376], [-4.549, -3.897, 18.399], [-7.123, 1.138, 19.374], [-3.021, 4.69, 19.401], [-6.608, -1.531, 19.365], [-5.072, 2.913, 19.412], [-2.501, 2.019, 19.37], [-6.101, -4.194, 19.366], [-4.557, 0.246, 19.366], [-1.992, -0.637, 19.359], [-4.048, -2.416, 19.392], [-6.625, 2.619, 20.4], [-2.508, 6.174, 20.393], [-6.096, -0.048, 20.357], [-4.56, 4.398, 20.42], [-1.989, 3.496, 20.397], [-5.594, -2.723, 20.387], [-4.036, 1.717, 20.392], [-1.479, 0.835, 20.355], [-3.526, -0.927, 20.385]]}}], "notes_on_the_results": {"notes": ["a negative interface energy may mean that the two crystals gain by reacting, or may come from where a free chemical potential was put in its range. The barrier is that of the arrangements found, and another search could give a different one", "the search could add or remove atoms at the chemical potentials given, as if from a reservoir, and the interface energy includes what that gained; had the two crystals been their only source, with pure elements left over, the same cells would give −0.52 J/m², or less if those elements reacted in turn"]}, "run_times": ["structure search with the learned potential PET-MAD, 2 runs (97 to 213 atoms): 545 to 1,209 s each on 16 vCPUs (AMD EPYC).", "r²SCAN relaxation in our DFT code (213 atoms): 388 s on 16 vCPUs (Intel Xeon).", "r²SCAN single point in our DFT code (213 atoms): 2,605 s on 16 vCPUs (AMD EPYC)."]}